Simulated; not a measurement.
{"formula": "Ga7AlAs8", "space_group": "F-43m", "property": "a dopant's or impurity's charge states, levels and formation energy", "of": {"defect": "interstitial Ta"}, "series": ["Guests between the atoms in Ga7AlAs8 (F-43m)", "Ta between the atoms in different crystals"], "results": {"r²SCAN": {"method": {"name": "r²SCAN supercell at one k-point, searched from several starting structures in PBEsol, corrected for its size, and set against HSE06's band edges, with the energies of the states that are stable or nearly so from a larger supercell of 128 atoms at four k-points", "program": "VASP 6.6.1 for the supercells and the alignment of the band edges, and our DFT code for the host's permittivities, gap in HSE06 and competing phases, with our own scripts for the search, the relaxations and the size correction", "known_error": "As it's run here, against 10 measured levels of interstitials (all in Si or Ge), this method was 0.08 eV off on average, or 7% of the gap (18% at worst), where guessing mid-gap is 27% off. Any that it didn't find in the gap (2) count as at its edge. That passed our mark. As it's run here, against 33 measured levels of 4d and 5d metals on a site (21 in Si or Ge), this method was 0.18 eV off on average, or 14% of the gap (35% at worst), and mostly too high, where guessing mid-gap is 26% off. Any that it didn't find in the gap (5) count as at its edge. That passed our mark. The tests of the method as it's run here weren't blind: the calculation, and our rules for which values count, were refined after results on those cases had been seen, though nothing was fitted to them. Formation energies were checked only for 8 interstitial 3d metals in Si, and were 0.43 eV (16%) from measured ones on average, and mostly too low.", "formation_energies": "They are VASP's, all lowered by 0.06 eV, which is our DFT code's difference from it on single points at a charge of +2, each with its own elements. That is because VASP's PAW files here are lighter."}, "values": {"host_band_gap_in_HSE06_eV": 1.48, "stable_charges": [2, 1, 0], "transition_levels": [{"charges": "+2/+1", "above_valence_band_eV": 0.77, "below_conduction_band_eV": 0.72}, {"charges": "+1/0", "above_valence_band_eV": 1.2, "below_conduction_band_eV": 0.28}], "formation_energy_with_fermi_level_at_valence_band_top_eV": {"+5": 3.52, "+4": 3.25, "+3": 3.05, "+2": 2.89, "+1": 3.65, "0": 4.85, "-1": 6.43}, "formation_energy_with_fermi_level_in_mid_gap_eV": 4.37, "growth_for_these_energies": {"favours_the_defect": "most", "chemical_potentials_from_elements_at_0_K_eV": {"Ta": -0.51}, "in_equilibrium_with": ["solid Ta₃Ga₂ from the Materials Project", "solid GaAs from the Materials Project", "solid TaAs from the Materials Project"]}, "unpaired_electrons": {"+2": 3, "+1": 2, "0": 1}, "capture_of_a_carrier": {"check_of_the_relaxation_energy": {"method": "r²SCAN in VASP, on its own structures, corrected for each cell's size", "in_the_first_supercell_at_one_k_point_eV": 0.13, "in_128_atoms_with_four_k_points_eV": 0.15}, "charge_before": 1, "captures": "hole", "zero_phonon_line_eV": 0.77, "relaxation_energy_eV": 0.13, "mean_phonon_energy_meV": null, "huang_rhys_factor": null, "classical_barrier_to_nonradiative_capture_eV": null, "emission_peak_if_radiative_eV": 0.63, "emission_width_at_300_K_eV": 0.2}}, "bader_charges": {"method": "Bader's partition of r²SCAN's density in our DFT code, on VASP's structures and spins, in units of e. They are usually much smaller than formal charges.", "by_the_cell's_charge": {"+2": {"guest": 1.1, "nearest_neighbours": [{"element": "Ga", "count": 4, "mean_charge": 0.65, "in_the_perfect_crystal": 0.77}, {"element": "As", "count": 6, "mean_charge": -0.97, "in_the_perfect_crystal": -0.94}]}, "+1": {"guest": 0.88, "nearest_neighbours": [{"element": "Ga", "count": 3, "mean_charge": 0.61, "in_the_perfect_crystal": 0.77}, {"element": "Al", "count": 1, "mean_charge": 2.1, "in_the_perfect_crystal": 2.1}, {"element": "As", "count": 6, "mean_charge": -0.98, "in_the_perfect_crystal": -0.94}]}, "0": {"guest": 0.79, "nearest_neighbours": [{"element": "Ga", "count": 3, "mean_charge": 0.58, "in_the_perfect_crystal": 0.77}, {"element": "Al", "count": 1, "mean_charge": 2.11, "in_the_perfect_crystal": 2.1}, {"element": "As", "count": 6, "mean_charge": -1.0, "in_the_perfect_crystal": -0.94}]}}}, "second_code": {"method": "Our DFT code repeated the stable states in r²SCAN as single points on VASP's structures and spins, with its own PAW files and its own energies of the elements. It then searched each for a lower electronic state, with the spin free and the atoms held. The structures, the band edges, any change in a larger supercell and any hydrogen-like estimate are taken from the first calculation, so those aren't checked.", "levels_above_valence_band": {"(+2/+1)": {"VASP_eV": 0.77, "dft_eV": 0.79, "difference_as_percent_of_the_gap": 1.3}, "(+1/0)": {"VASP_eV": 1.2, "dft_eV": 1.21, "difference_as_percent_of_the_gap": 0.7}}, "formation_energy_from_the_elements_in_mid_gap": {"VASP_eV": 3.92, "dft_eV": 3.87, "difference_as_percent": -1.5}, "search_by_charge": {"+2": "It found no state more than 0.05 eV lower.", "+1": "It found no state more than 0.05 eV lower.", "0": "It found no state more than 0.05 eV lower."}}}, "HSE06": {"method": {"name": "HSE06 supercell at one k-point, with the atoms relaxed from where r²SCAN left them after a search in PBEsol, and corrected for its size, with r²SCAN's changes of energy in a larger supercell of 128 atoms at four k-points", "program": "Our DFT code, after the semilocal runs in VASP 6.6.1, with our own scripts for the search, the relaxations and the size correction", "known_error": "As it's run here, against 9 measured levels of interstitials (all in Si or Ge), this method was 0.13 eV off on average, or 12% of the gap (28% at worst), where guessing mid-gap is 26% off. Any that it didn't find in the gap (2) count as at its edge. That missed our pass mark, since it lacked over a fifth of the levels. It gave no value for 1 more. As it's run here, against 33 measured levels of 4d and 5d metals on a site (21 in Si or Ge), this method was 0.12 eV off on average, or 10% of the gap (32% at worst), and mostly too high, where guessing mid-gap is 26% off. Any that it didn't find in the gap (6) count as at its edge. That passed our mark. The tests of the method as it's run here weren't blind: the calculation, and our rules for which values count, were refined after results on those cases had been seen, though nothing was fitted to them."}, "values": {"host_band_gap_eV": 1.48, "stable_charges": [2, 1, 0], "transition_levels": [{"charges": "+2/+1", "above_valence_band_eV": 0.85, "below_conduction_band_eV": 0.63}, {"charges": "+1/0", "above_valence_band_eV": 1.29, "below_conduction_band_eV": 0.19}], "capture_of_a_carrier": {"check_of_the_relaxation_energy": {"method": "r²SCAN in VASP, on its own structures, corrected for each cell's size", "in_the_first_supercell_at_one_k_point_eV": 0.13, "in_128_atoms_with_four_k_points_eV": 0.15}, "charge_before": 1, "captures": "hole", "zero_phonon_line_eV": 0.85, "relaxation_energy_eV": 0.14, "mean_phonon_energy_meV": null, "huang_rhys_factor": null, "classical_barrier_to_nonradiative_capture_eV": null, "emission_peak_if_radiative_eV": 0.72, "emission_width_at_300_K_eV": 0.21}}}, "DD-RSH-CAM": {"method": {"name": "DD-RSH-CAM supercell at one k-point, with the atoms relaxed from where r²SCAN left them after a search in PBEsol, and corrected for its size, with r²SCAN's changes of energy in a larger supercell of 128 atoms at four k-points", "program": "Our DFT code, after the semilocal runs in VASP 6.6.1, with our own scripts for the search, the relaxations and the size correction", "known_error": "As it's run here, against 9 measured levels of interstitials (all in Si or Ge), this method was 0.23 eV off on average, or 20% of the gap (54% at worst), and mostly too high, where guessing mid-gap is 26% off. Any that it didn't find in the gap (2) count as at its edge. That missed our pass mark, since it lacked over a fifth of the levels. It gave no value for 1 more. As it's run here, against 31 measured levels of 4d and 5d metals on a site (21 in Si or Ge), this method was 0.17 eV off on average, or 13% of the gap (32% at worst), and mostly too high, where guessing mid-gap is 25% off. Any that it didn't find in the gap (6) count as at its edge. That passed our mark. It gave no value for 2 more. The tests of the method as it's run here weren't blind: the calculation, and our rules for which values count, were refined after results on those cases had been seen, though nothing was fitted to them."}, "values": {"host_band_gap_eV": 1.71, "stable_charges": [2, 1, 0], "transition_levels": [{"charges": "+2/+1", "above_valence_band_eV": 0.88, "below_conduction_band_eV": 0.83}, {"charges": "+1/0", "above_valence_band_eV": 1.32, "below_conduction_band_eV": 0.38}], "capture_of_a_carrier": {"check_of_the_relaxation_energy": {"method": "r²SCAN in VASP, on its own structures, corrected for each cell's size", "in_the_first_supercell_at_one_k_point_eV": 0.13, "in_128_atoms_with_four_k_points_eV": 0.15}, "charge_before": 1, "captures": "hole", "zero_phonon_line_eV": 0.88, "relaxation_energy_eV": 0.11, "mean_phonon_energy_meV": null, "huang_rhys_factor": null, "classical_barrier_to_nonradiative_capture_eV": null, "emission_peak_if_radiative_eV": 0.77, "emission_width_at_300_K_eV": 0.19}}}}, "agreement": "The functionals r²SCAN, HSE06 and DD-RSH-CAM agree that this defect can turn positive (a donor level), and that it is stable at a charge of +2, +1 and 0. A level counts here however deep it is, and needn't dope the crystal. Of the levels that can be compared, (+1/0) differs most: r²SCAN, HSE06 and DD-RSH-CAM put it 81%, 87% and 77% of the way up their gaps, and differ by 10% of the gap. These results aren't independent: the hybrids start from r²SCAN's structures and spins, or from each other's, and try no other charge, and r²SCAN takes HSE06's band edges.", "formation_energy_from_the_elements_in_mid_gap": {"about": "The guest comes from its element at 0 K, and any atom that it replaces returns to its own, so no compound limits their chemical potentials. The Fermi level is in the middle of HSE06's gap, and each method has its own lowest charge there. The elements have r²SCAN's structures and magnetic orders in each method, but for weak moments and moves worth under 0.05 eV, and any change that r²SCAN found in a larger supercell is added in each. Unless it's noted otherwise, the r²SCAN and rev-vdW-DF2 values are VASP's, shifted by our DFT code's difference from it on single points in r²SCAN. The HSE06 value comes from the same code and supercells as its levels, with no dispersion forces. The rev-vdW-DF2 value comes from single points in VASP on r²SCAN's structures and spins, at each charge within 0.5 eV of the lowest in r²SCAN. HSE06's and rev-vdW-DF2's formation energies haven't been checked against measurements. The charge in mid-gap is +2 in r²SCAN, +2 in HSE06, +1 in rev-vdW-DF2. HSE06's value rests on elemental Ta, and a hybrid is poorly suited to a metal with partly filled d bands.", "r²SCAN": {"program": "VASP, shifted towards our DFT code", "charge": 2, "energy_eV": 3.87}, "HSE06": {"program": "our DFT code", "charge": 2, "energy_eV": 3.71, "by_charge_with_fermi_level_at_valence_band_top_eV": {"+2": 2.22, "+1": 3.08, "0": 4.37}}, "rev-vdW-DF2": {"program": "VASP, shifted towards our DFT code", "charge": 1, "energy_eV": 3.91}, "agreement": {"on_the_sign": "they agree", "spread_eV": 0.2, "spread_as_percent_of_the_mean_size": 5}}, "explaining_quantities": {"about": "These are for the first supercell, and the charges that came out stable, except those whose energy is only an estimate. Each functional relaxes from the last one's structure, and stops once it's predicted to gain under 8 meV more (16 in r²SCAN, after its first step), so distances may be a few hundredths of an Å off its own minimum, or still the last one's. One k-point can split bonds that should be equal, by as much as 6% for a soft centre in a narrow gap, and so a splitting of that size doesn't show a real distortion. A guest's move off its site may be false too. Orbitals are Kohn–Sham ones at the supercell's one k-point, which misses the band edges, and count from that functional's own valence-band top with no correction for the cell's charge, so they aren't transition levels. The nearest atoms needn't all be bonded.", "host_band_edges_on_r²SCAN's_structure_with_the_mean_potentials_aligned": {"r²SCAN": {"valence_band_top_eV": 0.0, "conduction_band_bottom_eV": 1.06}, "HSE06": {"valence_band_top_eV": -0.17, "conduction_band_bottom_eV": 1.31}}, "host_static_permittivity_in_r²SCAN_principal_values": [13.1, 13.1, 13.1], "r²SCAN": {"moments_and_shares": "within VASP's atomic spheres", "by_charge": {"+2": {"nearest_atoms_Å": {"Ga": [2.66, 2.66, 2.66, 2.67], "As": [2.84, 2.85, 2.85, 2.86, 2.86, 2.86]}, "largest_move_of_a_host_atom_Å": 0.21, "the_cell's_moment_μB": 3, "moment_on_the_guest_μB": 1.45, "highest_filled_orbital": {"eV": 0.15, "percent_on_the_guest": 48}, "lowest_empty_orbital": {"eV": 1.12, "percent_on_the_guest": 43}}, "+1": {"nearest_atoms_Å": {"Ga": [2.53, 2.64, 2.65], "Al": [2.71], "As": [2.82, 2.82, 2.82, 2.89, 2.9, 2.91]}, "largest_move_of_a_host_atom_Å": 0.22, "the_cell's_moment_μB": 2, "moment_on_the_guest_μB": 0.98, "highest_filled_orbital": {"eV": 0.72, "percent_on_the_guest": 47}, "lowest_empty_orbital": {"eV": 1.3, "percent_on_the_guest": 44}}, "0": {"nearest_atoms_Å": {"Ga": [2.51, 2.54, 2.72], "Al": [2.73], "As": [2.79, 2.84, 2.85, 2.9, 2.91, 2.93]}, "largest_move_of_a_host_atom_Å": 0.25, "the_cell's_moment_μB": 1, "moment_on_the_guest_μB": 0.52, "highest_filled_orbital": {"eV": 0.91, "percent_on_the_guest": 47}, "lowest_empty_orbital": {"eV": 1.48, "percent_on_the_guest": 39}}}}, "HSE06": {"moments_and_shares": "Hirshfeld's and Voronoi's, in our DFT code", "by_charge": {"+2": {"nearest_atoms_Å": {"Ga": [2.68, 2.68, 2.68, 2.68], "As": [2.82, 2.82, 2.83, 2.84, 2.84, 2.84]}, "largest_move_of_a_host_atom_Å": 0.23, "the_cell's_moment_μB": 3, "moment_on_the_guest_μB": 1.69, "highest_filled_orbital": {"eV": 0.12, "percent_on_the_guest": 34}, "lowest_empty_orbital": {"eV": 1.56, "percent_on_the_guest": 26}}, "+1": {"nearest_atoms_Å": {"Ga": [2.54, 2.67, 2.67], "Al": [2.72], "As": [2.81, 2.81, 2.81, 2.86, 2.88, 2.89]}, "largest_move_of_a_host_atom_Å": 0.23, "the_cell's_moment_μB": 2, "moment_on_the_guest_μB": 1.14, "highest_filled_orbital": {"eV": 0.78, "percent_on_the_guest": 33}, "lowest_empty_orbital": {"eV": 1.75, "percent_on_the_guest": 25}}, "0": {"nearest_atoms_Å": {"Ga": [2.52, 2.55, 2.73], "Al": [2.73], "As": [2.8, 2.82, 2.84, 2.88, 2.89, 2.91]}, "largest_move_of_a_host_atom_Å": 0.25, "the_cell's_moment_μB": 1, "moment_on_the_guest_μB": 0.61, "highest_filled_orbital": {"eV": 0.97, "percent_on_the_guest": 34}, "lowest_empty_orbital": {"eV": 1.91, "percent_on_the_guest": 20}}}}, "DD-RSH-CAM": {"moments_and_shares": "Hirshfeld's and Voronoi's, in our DFT code", "by_charge": {"+2": {"nearest_atoms_Å": {"Ga": [2.69, 2.69, 2.69, 2.69], "As": [2.82, 2.82, 2.82, 2.82, 2.83, 2.83]}, "largest_move_of_a_host_atom_Å": 0.24, "the_cell's_moment_μB": 3, "moment_on_the_guest_μB": 1.7, "highest_filled_orbital": {"eV": 0.08, "percent_on_the_guest": 33}, "lowest_empty_orbital": {"eV": 1.62, "percent_on_the_guest": 26}}, "+1": {"nearest_atoms_Å": {"Ga": [2.56, 2.68, 2.68], "Al": [2.72], "As": [2.8, 2.8, 2.8, 2.85, 2.87, 2.88]}, "largest_move_of_a_host_atom_Å": 0.24, "the_cell's_moment_μB": 2, "moment_on_the_guest_μB": 1.16, "highest_filled_orbital": {"eV": 0.8, "percent_on_the_guest": 33}, "lowest_empty_orbital": {"eV": 1.79, "percent_on_the_guest": 25}}, "0": {"nearest_atoms_Å": {"Ga": [2.54, 2.56, 2.74], "Al": [2.73], "As": [2.79, 2.8, 2.83, 2.87, 2.88, 2.89]}, "largest_move_of_a_host_atom_Å": 0.26, "the_cell's_moment_μB": 1, "moment_on_the_guest_μB": 0.61, "highest_filled_orbital": {"eV": 0.99, "percent_on_the_guest": 33}, "lowest_empty_orbital": {"eV": 1.94, "percent_on_the_guest": 23}}}}}, "structure": {"host": {"relaxed_in": "r²SCAN", "relaxed_by": "our DFT code", "cell": {"a": 11.34}, "sites": [["Ga", "4a", 0, 0, 0], ["Ga", "24g", 0.0002, 0.25, 0.25], ["Al", "4b", 0.5, 0.5, 0.5], ["As", "16e", 0.3751, 0.3751, 0.3751], ["As", "16e", 0.875, 0.875, 0.875]], "starting_structure": "an ordered model of a disordered alloy, made by putting other elements into a structure from the Materials Project or the Crystallography Open Database and relaxing it with the learned potential PET-OMat"}, "defect_in_r²SCAN": {"supercell_vectors_Å": [[0.0, 11.34, 0.0], [-11.34, 0.0, 0.0], [0.0, 0.0, 11.34]], "the_16_nearest_atoms_from_the_guest_by_charge_Å": {"+2": [["Ga", -1.55, 1.54, 1.53], ["Ga", 1.54, -1.55, 1.53], ["Ga", -1.53, -1.53, -1.55], ["Ga", 1.53, 1.53, -1.55], ["As", 2.84, -0.01, 0.0], ["As", -0.01, 2.85, 0.0], ["As", -0.01, -0.01, 2.85], ["As", -0.01, -0.01, -2.86], ["As", -2.86, 0.0, -0.01], ["As", 0.0, -2.86, -0.01], ["Ga", 1.44, 1.43, 4.25], ["Al", 4.24, -1.45, -1.44], ["Al", -1.45, 4.24, -1.44], ["Ga", 4.25, 1.44, 1.44], ["Ga", 1.44, 4.25, 1.44], ["Al", -1.45, -1.45, 4.25]], "+1": [["Ga", 1.45, 1.49, -1.44], ["Ga", 1.57, -1.49, 1.51], ["Ga", -1.52, -1.5, -1.57], ["Al", -1.56, 1.57, 1.56], ["As", -0.03, -2.82, 0.02], ["As", -2.82, 0.03, 0.05], ["As", -0.05, 0.03, 2.82], ["As", -0.09, 2.88, 0.09], ["As", -0.04, 0.0, -2.9], ["As", 2.91, 0.0, 0.03], ["Ga", 1.4, -4.24, -1.4], ["Ga", 1.4, -1.44, -4.25], ["Ga", 1.39, 1.44, 4.26], ["Ga", -4.26, 1.44, -1.39], ["Ga", -1.46, -4.24, 1.46], ["Ga", 4.26, -1.45, -1.41]], "0": [["Ga", 1.46, -1.39, 1.49], ["Ga", 1.41, 1.53, -1.46], ["Ga", -1.58, -1.49, -1.63], ["Al", -1.58, 1.63, 1.52], ["As", -0.11, -2.78, -0.16], ["As", -2.84, 0.08, -0.01], ["As", -0.16, 0.19, 2.84], ["As", 2.89, 0.08, -0.05], ["As", -0.08, 0.03, -2.91], ["As", -0.13, 2.93, 0.03], ["Ga", -1.48, -4.16, 1.36], ["Ga", 1.35, -4.19, -1.5], ["Ga", -1.5, -1.34, 4.22], ["Ga", 4.22, -1.39, -1.46], ["Ga", 4.2, 1.5, 1.42], ["Ga", 1.35, 1.52, 4.23]]}}}, "notes": {"on all the methods": ["Charges from +5 to −1 were calculated, in a supercell of 64 atoms whose images lie 11.3 Å apart. There, at one mean-value k-point, away from Γ, VASP relaxed 250 defect structures with PBEsol, and then, with r²SCAN, the best at each charge that the defect held. A relaxation stops, often at its first step in the second functional, once it is predicted to gain under 4 meV more in the first or 8 meV in the second (16 after its first step), and that gain is counted. One that runs out of steps may have up to 50 meV left. The size correction (after Kumagai and Oba) uses a static permittivity of 13.1. Of the structures in PBEsol, 168 began from random places, at charges of +5, +4, +3, +2, +1, 0 and −1. An earlier best structure at each such charge was also relaxed further in PBEsol, towards a tolerance of 0.2 meV. Where PBEsol left other forms near the best there, the lowest few were relaxed in r²SCAN too. Last, twelve in PBEsol began from the best structure of a nearby charge. That stage found no clearly lower state that is counted. Since the first supercell's size can decide between close structures, two more of them, at charges of +2 and +1, were relaxed in r²SCAN in a larger one too. No clearly lower state came of that.", "Only its likeliest places and some random ones were calculated, so a lower one may have been missed.", "A guest that takes a host atom's site, and leaves that atom between the others, can count as this defect too, but the search often misses such forms. The values aren't compared with those of the two as separate defects, which may cost less.", "Only the nearest neighbours are listed, so longer bonds may be left out.", "Every value leaves out spin–orbit coupling, which in r²SCAN narrows the host's gap by 0.10 eV (10%). It is strong in the 5d shell of Ta, so any level or spin that involves that shell is less sure.", "The host was relaxed with its symmetry kept. On a coarser k-mesh that both codes took, VASP's gap with the supercell's PAW files differs from our DFT code's in HSE06 by −0.015 eV (−1.0%), and in DD-RSH-CAM by −0.066 eV (−3.8%). The conduction-band bottom is set by our DFT code's gap, so depths below it from VASP's cells would change by as much against VASP's own.", "DD-RSH-CAM's share of exact exchange comes from the electronic permittivity in r²SCAN, and wasn't made self-consistent. Fitted to the screening in the random-phase approximation on r²SCAN's bands, its inverse range is 1.20 Å⁻¹.", "The search can still miss a lower structure. In 91 settled defects of a random sample, twelve further random starting structures at each charge that they held lowered the least energy at some Fermi level by over 0.1 eV in 11, in r²SCAN's first supercell. The median of those falls was 0.4 eV (17% of the gap), and the largest 1.9 eV. Counting unstable charges too, 27 of 424 states fell by over 0.1 eV. This record's search had one more round than was tested there, and how often that still misses a structure wasn't measured.", "To scale any error here, 0.1 eV is 6.7% of this crystal's gap in HSE06. The tests and other runs of ours that the methods' notes cite mostly used earlier builds of the programs."], "on r²SCAN": ["Aligned by the mean electrostatic potential, HSE06's valence-band top lies 0.17 eV below r²SCAN's, and its conduction-band bottom 0.25 eV above r²SCAN's, whose gap is 1.06 eV with the supercell's settings. Unless it is said below, a deep level stays put while those edges move, so its depth changes by that edge's shift.", "With r²SCAN, VASP also relaxed the states that are stable or nearly so in a larger supercell, of 128 atoms whose images lie 16.0 Å apart, and corrected them likewise. That changed their energies by +0.23 eV at +4, +0.09 eV at +3, +0.04 eV at +2, +0.10 eV at +1, +0.12 eV at 0 and +0.19 eV at −1. In that cell they and the perfect crystal were last relaxed with four k-points in place of one, which by itself changed their energies by up to 0.09 eV. The results include those changes, while the structures and the relaxation that follows a capture are the first cell's. Any other charge takes the change of the nearest one that was repeated. Counting from the valence-band top, the first cell alone gave (+2/+1) at 0.71 eV; (+1/0) at 1.17 eV.", "No negative state was found to be stable in the gap (though the crossing (0/−1) lies only 0.10 eV inside the conduction band).", "At a charge of +2, with three unpaired electrons and 75% of the atoms' spin on one Ta, it has 4 Ga at 2.66 Å and 6 As at 2.85 Å. At a charge of +1, with two unpaired electrons and 74% of the atoms' spin on one Ta, it has 3 Ga at 2.53 to 2.65 Å, 1 Al at 2.71 Å and 6 As at 2.82 to 2.91 Å. At a charge of 0, with one unpaired electron and 71% of the atoms' spin on one Ta, it has 3 Ga at 2.51 to 2.72 Å, 1 Al at 2.73 Å and 6 As at 2.79 to 2.93 Å.", "At a charge of +5 it or the atoms near it can rearrange, but the best such structure that was found misses being stable by 0.64 eV where it comes nearest: it has 4 As at 2.47 Å.", "These energies put the crystal 2 meV per atom above its competing phases of other formulas, which is within the functional's error, so it is taken as level with them, which narrows the chemical potentials' range or fixes them. From its element at 0 K, whatever else that would form, it costs 0.50 eV less.", "At a charge of +1 the defect can capture a hole from the valence-band top, which frees 0.77 eV. The atoms then rearrange, by 52.9 amu^½ Å in mass-weighted distance, and give 0.13 eV to phonons, so the emission peaks at 0.63 eV. Of that relaxation, 0.03 eV is the correction for the cell's size, mostly for the ions' polarisation beyond it. The motion and its forces are only those within the cell. An atom moves by 1.5 Å or more, even to the nearest copy of the final structure. Any error in HSE06's gap passes into these energies. One pair of parabolas doesn't describe so long a move, so the phonons' energy, the Huang–Rhys factor and the barrier can't be trusted. This isn't the light of a transition within Ta's own d or f shells, which wasn't calculated. In our tests of an earlier version of this method in GaN, emission peaks were 0.15 to 0.9 eV too low, or 4 to 26% of its gap.", "Where Ta has a partly filled d or f shell, its levels are less sure, since r²SCAN misplaces such a shell.", "The size correction reaches 3.4 eV in the first supercell, so the energy at a charge of +5 and +4 is less sure.", "The chemical potentials rest on energies at 0 K in r²SCAN, by our DFT code, of the elements, the host and any competing phases, each relaxed within its symmetry and searched for lower magnetic states in small cells. Those phases were picked from lists of known and predicted crystals by earlier calculations and learned potentials' estimates, so one may have been missed. Unmeasured cells that seem to be only the host with a little of the guest weren't counted."], "on HSE06": ["Our DFT code then relaxed the perfect cell and seven of the defect's structures in HSE06, on the same lattice. The perfect cell's atoms hardly moved. The valence-band top and the gap of 1.48 eV are HSE06's by our DFT code for the crystal's own cell, whose atoms were relaxed likewise, but on a k-mesh and with its symmetry kept. That hardly changed the gap.", "At each structure's end our DFT code searched for a lower electronic state, with the net spin free. The atoms were held in that search, so it can miss a state that is lower only once they have moved. For the states that count it found none more than 0.03 eV lower.", "With r²SCAN, VASP also relaxed the states that are stable or nearly so in a larger supercell, of 128 atoms whose images lie 16.0 Å apart, and corrected them likewise. That changed their energies by +0.23 eV at +4, +0.09 eV at +3, +0.04 eV at +2, +0.10 eV at +1, +0.12 eV at 0 and +0.19 eV at −1. In that cell they and the perfect crystal were last relaxed with four k-points in place of one, which by itself changed their energies by up to 0.09 eV. HSE06 wasn't run in that cell, and its energies at those charges are given the same changes. Any other charge takes the change of the nearest one that was repeated.", "As the Fermi level rises through the gap, the defect's charge goes from +2 to +1, then 0. (+2/+1) lies 0.85 eV above the valence-band top and 0.63 eV below the conduction-band bottom. (+1/0) lies 1.29 eV above the valence-band top and 0.19 eV below the conduction-band bottom. No negative state was found to be stable in the gap (though the crossing (0/−1) lies only 0.21 eV inside the conduction band).", "Counting from the valence-band top, the study from r²SCAN's energies, in the same gap, has (+2/+1) at 0.77 eV; (+1/0) at 1.20 eV.", "At a charge of +2, with three unpaired electrons and 56% of the atoms' spin on one Ta, it has 4 Ga at 2.68 Å and 6 As at 2.83 Å. At a charge of +1, with two unpaired electrons and 57% of the atoms' spin on one Ta, it has 3 Ga at 2.54 to 2.67 Å, 1 Al at 2.72 Å and 6 As at 2.81 to 2.89 Å. At a charge of 0, with one unpaired electron and 59% of the atoms' spin on one Ta, it has 3 Ga at 2.52 to 2.73 Å, 1 Al at 2.73 Å and 6 As at 2.80 to 2.91 Å.", "At a charge of +5 it can rearrange, but the best such structure that was found misses being stable by 0.68 eV where it comes nearest: it has 4 As at 2.48 Å.", "The defect's own relaxation in HSE06 gained 0.01 eV at +5, 0.00 eV at +4, 0.02 eV at +3, 0.01 eV at +2, 0.01 eV at +1, 0.01 eV at 0 and 0.01 eV at −1.", "At a charge of +1 the defect can capture a hole from the valence-band top, which frees 0.85 eV. The atoms then rearrange, by 52.9 amu^½ Å in mass-weighted distance, and give 0.14 eV to phonons, so the emission peaks at 0.72 eV. Of that relaxation, 0.03 eV is the correction for the cell's size, mostly for the ions' polarisation beyond it. The motion and its forces are only those within the cell. An atom moves by 1.5 Å or more, even to the nearest copy of the final structure. Any error in HSE06's gap passes into these energies. One pair of parabolas doesn't describe so long a move, so the phonons' energy, the Huang–Rhys factor and the barrier can't be trusted. This isn't the light of a transition within Ta's own d or f shells, which wasn't calculated. This hybrid's light, as it's calculated here, wasn't checked against measurement.", "Where Ta has a partly filled d or f shell, its levels are less sure, since its starting structures and spins come from semilocal functionals, and a hybrid too can misplace such a shell."], "on DD-RSH-CAM": ["Our DFT code then relaxed the perfect cell and seven of the defect's structures in DD-RSH-CAM, on the same lattice. The perfect cell's atoms moved by up to 0.01 Å, which gained 0.00 eV, and the defect's structures were given the same moves beforehand. The valence-band top and the gap of 1.71 eV are DD-RSH-CAM's by our DFT code for the crystal's own cell, whose atoms were relaxed likewise, but on a k-mesh and with its symmetry kept. That hardly changed the gap. DD-RSH-CAM's share of exact exchange falls from 100% at short range to 9% at long range, which is the inverse of the crystal's electronic permittivity, and is half way between at 0.4 Å.", "At each structure's end our DFT code searched for a lower electronic state, with the net spin free. The atoms were held in that search, so it can miss a state that is lower only once they have moved. For the states that count it found none more than 0.03 eV lower.", "With r²SCAN, VASP also relaxed the states that are stable or nearly so in a larger supercell, of 128 atoms whose images lie 16.0 Å apart, and corrected them likewise. That changed their energies by +0.23 eV at +4, +0.09 eV at +3, +0.04 eV at +2, +0.10 eV at +1, +0.12 eV at 0 and +0.19 eV at −1. In that cell they and the perfect crystal were last relaxed with four k-points in place of one, which by itself changed their energies by up to 0.09 eV. DD-RSH-CAM wasn't run in that cell, and its energies at those charges are given the same changes. Any other charge takes the change of the nearest one that was repeated.", "As the Fermi level rises through the gap, the defect's charge goes from +2 to +1, then 0. (+2/+1) lies 0.88 eV above the valence-band top and 0.83 eV below the conduction-band bottom. (+1/0) lies 1.32 eV above the valence-band top and 0.38 eV below the conduction-band bottom. No negative state was found to be stable in the gap (though −1 misses by under 0.01 eV).", "Counting from the valence-band top, the study from r²SCAN's energies, in HSE06's gap of 1.5 eV, has (+2/+1) at 0.77 eV; (+1/0) at 1.20 eV. That puts (+2/+1) 0.72 eV and (+1/0) 0.28 eV below HSE06's conduction-band bottom.", "At a charge of +2, with three unpaired electrons and 57% of the atoms' spin on one Ta, it has 4 Ga at 2.69 Å and 6 As at 2.82 Å. At a charge of +1, with two unpaired electrons and 58% of the atoms' spin on one Ta, it has 3 Ga at 2.56 to 2.68 Å, 1 Al at 2.72 Å and 6 As at 2.80 to 2.88 Å. At a charge of 0, with one unpaired electron and 59% of the atoms' spin on one Ta, it has 3 Ga at 2.54 to 2.74 Å, 1 Al at 2.73 Å and 6 As at 2.79 to 2.89 Å.", "At a charge of +5 it can rearrange, but the best such structure that was found misses being stable by 0.74 eV where it comes nearest: it has 4 As at 2.48 Å and 2 Ga at 3.02 Å.", "The defect's own relaxation in DD-RSH-CAM gained 0.00 eV at +5, 0.00 eV at +4, 0.03 eV at +3, 0.03 eV at +2, 0.03 eV at +1, 0.03 eV at 0 and 0.03 eV at −1.", "At a charge of +1 the defect can capture a hole from the valence-band top, which frees 0.88 eV. The atoms then rearrange, by 52.9 amu^½ Å in mass-weighted distance, and give 0.11 eV to phonons, so the emission peaks at 0.77 eV. Of that relaxation, 0.03 eV is the correction for the cell's size, mostly for the ions' polarisation beyond it. The motion and its forces are only those within the cell. An atom moves by 1.5 Å or more, even to the nearest copy of the final structure. Any error in DD-RSH-CAM's gap passes into these energies. One pair of parabolas doesn't describe so long a move, so the phonons' energy, the Huang–Rhys factor and the barrier can't be trusted. This isn't the light of a transition within Ta's own d or f shells, which wasn't calculated. This hybrid's light, as it's calculated here, wasn't checked against measurement.", "Where Ta has a partly filled d or f shell, its levels are less sure, since its starting structures and spins come from semilocal functionals, and a hybrid too can misplace such a shell."]}, "run_times": ["HSE06 single point, with a search for lower states, in our DFT code, 2 runs (64 to 65 atoms): 180 to 256 s each on 8 vCPUs (AMD EPYC).", "HSE06 relaxation, with a search for lower states, in our DFT code, 9 runs (64 to 65 atoms): 117 to 1,134 s each on 8 vCPUs (AMD EPYC, Intel Xeon).", "HSE06 band edges of the host in our DFT code, 2 runs (16 atoms): 17 to 40 s each on 16 vCPUs (AMD EPYC, Intel Xeon).", "HSE06 relaxation of the host's own cell in our DFT code (16 atoms): 37 s on 16 vCPUs (Intel Xeon).", "DD-RSH-CAM single point, with a search for lower states, in our DFT code, 2 runs (64 to 65 atoms): 259 to 1,040 s each on 8 vCPUs (AMD EPYC, Intel Xeon).", "DD-RSH-CAM relaxation, with a search for lower states, in our DFT code, 9 runs (64 to 65 atoms): 169 to 2,425 s each on 8 vCPUs (AMD EPYC, Intel Xeon).", "DD-RSH-CAM band edges of the host in our DFT code (16 atoms): 20 s on 16 vCPUs (AMD EPYC).", "DD-RSH-CAM relaxation of the host's own cell in our DFT code (16 atoms): 61 s on 8 vCPUs (AMD EPYC).", "DD-RSH-CAM band edges of the host in our DFT code (16 atoms): 48 s on 8 vCPUs (AMD EPYC).", "HSE06 single point of a reference in our DFT code (1 atoms): 13 s on 8 vCPUs (AMD EPYC).", "r²SCAN single point, with a search for lower states, in our DFT code, 4 runs (64 to 65 atoms): 52 to 309 s each on 8 vCPUs (AMD EPYC, Intel Xeon).", "r²SCAN single point of a reference in our DFT code (1 atoms): 4 s on 8 vCPUs (AMD EPYC)."]}